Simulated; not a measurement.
{"formula": "TlHgVO5", "space_group": "C2/c", "property": "band gap", "method": {"name": "HSE06, without phonons or spin–orbit coupling, but for the values that name the coupling", "program": "dft", "known_error": "In our tests on 25 oxides of early transition metals to which it gave 2 to 4 eV, HSE06 missed the measured gap, mostly an edge of absorption, by 0.4 eV on average, and was usually too wide."}, "notes": ["The change that spin–orbit coupling makes to the gap is from HSE06 made self-consistent with it.", "Coordinates of k are in the reciprocal axes of the conventional cell."], "caution": "The crystal's structure or ground state is in some doubt; see the notes after the results.", "structure": {"cell": {"a": 7.517, "b": 9.014, "c": 7.619, "beta": 113.47}, "sites": [["Tl", "4a", 0, 0, 0], ["Hg", "4e", 0, 0.3331, 0.25], ["V", "4e", 0, 0.6606, 0.25], ["O", "4e", 0, 0.1039, 0.25], ["O", "8f", 0.1009, 0.2291, 0.6342], ["O", "8f", 0.1719, 0.4555, 0.9122]], "relaxed_in": "r²SCAN", "starting_structure": "a calculated one from the Alexandria database"}, "values": {"band_gap_eV": 2.42, "gap_type": "indirect", "valence_top_at": "zone-boundary point k = (0, 1, 0)", "conduction_bottom_at": "Γ", "least_direct_gap_eV": 2.72, "least_direct_gap_at": "zone-boundary point k = (0, 1, 0)", "band_gap_with_spin_orbit_eV": 2.4, "least_direct_gap_with_spin_orbit_eV": 2.7}, "ground_state": {"method": "r²SCAN", "program": "dft", "energy_above_hull_meV_per_atom": 37, "band_gap_eV": 1.49, "band_gap_with_spin_orbit_eV": 1.47, "magnetic_order": "none"}, "notes_on_the_results": {"notes": ["The remaining notes are on the crystal's structure and ground state.", "The crystal's relaxation moved far from the starting structure."]}, "run_times": {"this_property": ["HSE06 single point with band energies, 2 runs (16 atoms): 16 s (18 k-points, bands at 1 k-point) and 64 s (84 k-points, bands at 4 k-points) on 16 vCPUs (Intel Xeon).", "HSE06+SOC single point with band energies (16 atoms, 18 k-points, bands at 1 k-point): 94 s on 16 vCPUs (Intel Xeon).", "Together these used 46 vCPU-minutes."]}}